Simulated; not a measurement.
{"formula": "Y3AlS", "space_group": "Pnma", "property": "electric field gradients and quadrupole couplings", "method": {"name": "r²SCAN+rVV10", "program": "dft", "known_error": "In our tests on 74 crystals, none a known magnet or with a U, 83 quadrupole couplings lay typically 10% from the measured ones, but small ones can be far off, and in four salts with nearly degenerate d orbitals Fe's Mössbauer splittings were mostly 1.6 to 3 times too large."}, "notes": ["The gradients are for atoms at rest. Vzz is the tensor's principal value of largest size. A coupling is the size of eQVzz/h, for the isotope's tabulated quadrupole moment Q (Stone, IAEA, INDC(NDS)-0833, 2021). A site's number counts its element's sites in the structure's order.", "The gradients are those of the magnetic state, whose order, uneven filling of the orbitals or slight distortion can give a site a gradient or an asymmetry that the structure's symmetry forbids. Where it makes a site's atoms differ, the largest is given. An NQR line leaves out the hyperfine field of that order, which would split it."], "caution": "Some of these results are doubtful; see the notes after them.", "structure": {"cell": {"a": 8.931, "b": 3.873, "c": 14.572}, "sites": [["Y", "4c", 0.0297, 0.25, 0.1144], ["Y", "4c", 0.1608, 0.25, 0.5115], ["Y", "4c", 0.2947, 0.25, 0.7837], ["Al", "4c", 0.4316, 0.25, 0.1731], ["S", "4c", 0.1577, 0.25, 0.9465]], "relaxed_in": "r²SCAN+rVV10", "starting_structure": "a calculated one from the Alexandria database"}, "values": {"sites": {"Y1": {"Vzz_1e21_V_per_m2": -3.2, "asymmetry": 0.43}, "Y2": {"Vzz_1e21_V_per_m2": 1.95, "asymmetry": 0.38}, "Y3": {"Vzz_1e21_V_per_m2": -2.98, "asymmetry": 0.5}, "Al": {"Vzz_1e21_V_per_m2": 2.62, "asymmetry": 0.51, "Vzz_axis": "along b", "isotope": "27Al", "quadrupole_coupling_size_MHz": 9.28, "highest_NQR_line_MHz": 2.66}, "S": {"Vzz_1e21_V_per_m2": 0.7, "asymmetry": 0.62, "isotope": "33S", "quadrupole_coupling_size_MHz": 1.18, "highest_NQR_line_MHz": 0.627}}}, "ground_state": {"method": "r²SCAN+rVV10", "program": "dft", "energy_above_hull_meV_per_atom": 20, "magnetic_order": "ferromagnetic", "kind_of_order_is_decided_in_this_method": false}, "notes_on_the_results": {"notes": ["By Löwdin's projections, Al's p orbital along the axis of Vzz holds 0.73 electrons, and the two across it 0.96 each on average. These counts move charge from anions to cations, so they compare only between sites with like neighbours, and to about 0.03 electron. In our tests such counts followed large changes of a gradient, but not always those of about 10%.", "At Y1, Y2, Y3 and S, a coarser mesh of k-points may change the gradient by up to a quarter, or by 0.04 × 10²¹ V/m² where it is small.", "The remaining notes are on the crystal's structure and ground state.", "The magnetic order is undecided, since a rougher run with opposed spins, which are slight within the atomic spheres, ended near or below parallel spins and wasn't followed up. DFT often gives a metal weak moments that the real one lacks, so this one's may not be real."]}, "run_times": {"this_property": ["r²SCAN+rVV10 single point with electric field gradients, 2 runs (20 atoms, spin-polarised): 74 s (198 k-points) and 1.7 min (360 k-points) on 16 vCPUs (AMD EPYC).", "r²SCAN+rVV10 single point (20 atoms, 198 k-points, spin-polarised): 82 s on 16 vCPUs (AMD EPYC).", "Together these used 69 vCPU-minutes."]}}